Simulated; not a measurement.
{"formula": "BaCuAs", "space_group": "P6_3/mmc", "property": "Seebeck coefficient against doping and temperature", "of": {"carriers": "electrons"}, "method": {"name": "Boltzmann equation at a constant relaxation time, on r²SCAN's bands with spin–orbit coupling and without rVV10", "program": "The DFT code and BoltzTraP2 26.3.1", "known_error": "In our tests on six undoped semimetals at 300 K, it had the wrong sign in four, and missed the measured coefficients by 9 to 177 μV/K. In later tests with the DFT code on ScAs and WSi₂, whose bands overlap by over 1 eV, it had the right signs, and missed their small coefficients by up to 7 μV/K. Our only test on a doped crystal whose bands overlap by over 0.1 eV in r²SCAN was Cu₃SbSe₄, which is really a semiconductor, and there it missed measured coefficients by up to 340 μV/K. Our checks add no k-points between the lines that a note describes, so a value can occasionally be off by several times what they show, above all where many bands cross near an edge, as in a supercell."}, "notes": ["Each mass is that of one parabolic band with as many electrons and the same conductivity or Seebeck coefficient. Those are of the electrons alone, and count the undoped crystal's own among them.", "The values without an axis are for grains of all orientations side by side.", "While one sign of carrier conducts, the coefficient depends on how the relaxation time changes with energy, and not on its length. The second set of values has scattering in proportion to the density of states, which in doped crystals missed measurements by more, nearly always falling short, and sometimes had the wrong sign. Among undoped semimetals it had the measured sign in CoSi, NbP, NbAs, TaAs and ScAs, but on r²SCAN's bands not in Fe₂VAl.", "Doping only moves the Fermi level in the static crystal's bands, which is crude at 10²¹ per cm³. Phonon drag and polarons are left out, and whether the crystal can be so doped or so heated isn't calculated."], "caution": "Some of these results are doubtful; see the notes after them.", "structure": {"cell": {"a": 4.315, "c": 9.19}, "sites": [["Ba", "2a", 0, 0, 0], ["Cu", "2c", "1/3", "2/3", 0.25], ["As", "2d", "1/3", "2/3", 0.75]], "relaxed_in": "r²SCAN+rVV10", "starting_structure": "a calculated one from the Materials Project"}, "values": {"net_doping_per_cm3": [1e+18, 1e+19, 1e+20, 1e+21], "seebeck_coefficient_microvolt_per_K": {"300 K": [-2, -4, -18, -29], "600 K": [4, 1, -21, -59], "900 K": [8, 6, -16, -82]}, "seebeck_coefficient_with_scattering_by_density_of_states_microvolt_per_K": {"300 K": [26, 24, 6, -3], "600 K": [39, 38, 26, -6], "900 K": [39, 38, 33, -1]}, "seebeck_coefficient_by_axis_microvolt_per_K": {"a": {"300 K": [7, 6, -9, -31], "600 K": [19, 17, -7, -62], "900 K": [26, 23, 1, -86]}, "c": {"300 K": [-57, -58, -57, -25], "600 K": [-85, -86, -90, -48], "900 K": [-100, -101, -105, -67]}}, "conductivity_over_relaxation_time_1e18_per_ohm_m_s": {"300 K": [15, 15, 16, 44], "600 K": [18, 18, 19, 43], "900 K": [23, 23, 23, 43]}, "conductivity_over_relaxation_time_by_axis_1e18_per_ohm_m_s": {"a": {"300 K": [19, 19, 19, 50], "600 K": [23, 23, 23, 50], "900 K": [29, 29, 28, 50]}, "c": {"300 K": [6.9, 7.1, 9.2, 33], "600 K": [8.0, 8.2, 10, 31], "900 K": [9.4, 9.6, 11, 28]}}, "undoped_seebeck_coefficient_microvolt_per_K": {"300 K": -2, "600 K": 4, "900 K": 8}, "undoped_seebeck_coefficient_with_scattering_by_density_of_states_microvolt_per_K": {"300 K": 26, "600 K": 39, "900 K": 39}, "undoped_seebeck_coefficient_by_axis_microvolt_per_K": {"a": {"300 K": 8, "600 K": 19, "900 K": 26}, "c": {"300 K": -57, "600 K": -85, "900 K": -100}}, "undoped_conductivity_over_relaxation_time_1e18_per_ohm_m_s": {"300 K": 15, "600 K": 18, "900 K": 23}, "undoped_conductivity_over_relaxation_time_by_axis_1e18_per_ohm_m_s": {"a": {"300 K": 19, "600 K": 23, "900 K": 29}, "c": {"300 K": 6.8, "600 K": 8.0, "900 K": 9.4}}, "undoped_carriers_of_each_sign_per_cm3": {"300 K": 9.2e+19, "600 K": 1.2e+20, "900 K": 1.7e+20}, "fermi_level_above_the_conduction_band_bottom_eV": {"300 K": [0.08, 0.08, 0.12, 0.34], "600 K": [0.07, 0.07, 0.11, 0.33], "900 K": [0.06, 0.06, 0.09, 0.31]}, "conductivity_mass_in_electron_masses": {"300 K": [0.43, 0.43, 0.45, 0.63], "600 K": [0.47, 0.47, 0.49, 0.66], "900 K": [0.53, 0.53, 0.55, 0.69]}, "seebeck_mass_in_electron_masses": {"300 K": [0.84, 0.84, 0.85, 0.99], "600 K": [0.87, 0.87, 0.89, 1.1], "900 K": [0.94, 0.94, 0.95, 1.1]}, "highest_power_factor_over_relaxation_time_1e10_W_per_m_K2_s": {"300 K": 4.0, "600 K": 15, "900 K": 29}, "doping_at_that_power_factor_per_cm3": {"300 K": 7e+20, "600 K": 1e+21, "900 K": 1e+21}, "seebeck_coefficient_at_that_power_factor_microvolt_per_K": {"300 K": -34, "600 K": -59, "900 K": -82}, "overlap_of_these_bands_eV": 0.25}, "ground_state": {"method": "r²SCAN+rVV10", "program": "dft", "energy_above_hull_meV_per_atom": 0, "magnetic_order": "none"}, "notes_on_the_results": {"notes": ["The undoped crystal's own electrons and holes change the coefficient by 10 μV/K or more up to 10²⁰ per cm³ at 300 K, up to 10²⁰ at 600 K and up to 10²¹ at 900 K, and the second set's often at heavier doping and lower temperature too. Those values, of which some even have their sign reversed, hang on the overlap, and on giving electrons and holes the same relaxation time. r²SCAN can close a real gap. HSE06 gives these bands a gap of 0.10 eV.", "The bands have an overlap of 0.25 eV, against an overlap of 0.22 eV without spin–orbit coupling. A narrow gap or an overlap can change much with the method, and these results with it.", "Within 0.3 eV of their bottom, the conduction bands have minima at M (3 valleys). Valleys with a barrier of under 15 meV between them count as one. Where two bands cross, the interpolation can make the crossing look like a valley.", "The sums count the calculated bands' states within 1.2 eV of the band edges, with BoltzTraP2's limit on the Fermi function's argument (fd._FD_XMAX) set to 60. For the second set, our script finds the mean squared velocity at each energy in bins of 0.005 meV, on up to eight randomly shifted k-meshes.", "BoltzTraP2 interpolated the bands from 507 k-points that symmetry leaves distinct, and misses further points near the edges by about 2 meV. The crystal's lattice planes lie up to 9.2 Å apart, so each k-point near a band edge was put on a line of 16 across the zone, at right angles to those planes. As a check, the sums were repeated with lines of half as many, and with a Fourier series that is smoother from one line to the next, and on a coarser mesh of the interpolated bands, each time with other random shifts. That changes the given tables of Seebeck coefficients and conductivities by 1% or less, with a coefficient's size taken as at least 86 μV/K and at most 500.", "If the real crystal has a gap, even HSE06 may leave it too narrow or closed, since the structure was relaxed without one, which can move the bonds that set it.", "The undoped values hang on the overlap, and the coefficient above all on the assumption that electrons and holes have the same relaxation time. At 300 K the two sets disagree even in its sign, so the bands alone don't settle it.", "The highest power factor is sought among the dopings of 10¹⁷ to 10²¹ per cm³ that give the coefficient the carriers' own sign, and leave the Fermi level within 0.5 eV of the overlap. At 600 and 900 K it is still rising at one of those limits. At 300, 600 and 900 K its coefficient is under 100 μV/K in size, so the carriers' own conduction of heat would leave a poor thermoelectric."]}, "run_times": {"this_property": ["r²SCAN single point, 2 runs (6 atoms): 6 s (81 k-points) and 19 s (864 k-points) on 4 vCPUs (AMD EPYC).", "r²SCAN single point with band energies, 2 runs (6 atoms, 405 k-points): 13 s (bands at 8 k-points) and 21 s (bands at 128 k-points) on 4 vCPUs (AMD EPYC).", "r²SCAN single point with band energies (6 atoms, 405 k-points, bands at 380 k-points): 12 s on 16 vCPUs (AMD EPYC).", "r²SCAN+SOC single point with band energies, 4 runs (6 atoms, 500 k-points): from 14 s (bands at 36 k-points) to 20 s (bands at 102 k-points) on 16 vCPUs (AMD EPYC), summing to 70 s.", "r²SCAN+SOC single point with band energies (6 atoms, 500 k-points, bands at 236 k-points): 82 s on 4 vCPUs (Intel Xeon).", "BoltzTraP2, band interpolation and Boltzmann transport, 4 runs (6 atoms, 7 bands): from 21 s to 55 s (both of those: 507 irreducible k-points) on 4 vCPUs (AMD EPYC), summing to 2.5 min.", "BoltzTraP2, band interpolation and search for valleys (6 atoms, 7 bands, 277 irreducible k-points): 11 s on 4 vCPUs (Intel Xeon).", "Together these used 42 vCPU-minutes."]}}